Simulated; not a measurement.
{"formula": "Sn4BiSb", "space_group": "Pmmm", "property": "orbital make-up of the electronic states", "method": {"name": "r²SCAN+rVV10, with Löwdin's projections of the states", "program": "our DFT code", "known_error": "In our tests on 61 crystals, our DFT code and VASP agreed within 0.05 eV on a centre and 1 point on a share nine times in ten, but another choice of orbitals often changes a share by 10 to 60% of itself, and typically moves a centre by 0.1 eV, or by 0.3 for an early metal's d and 0.7 for a metal's p."}, "notes": ["Our DFT code projects the states on free atoms' orbitals, made orthogonal by Löwdin's method, and our own script averages over energy, so counts and shares are approximate.", "A shell's centre is the mean energy of the middle 80% of its filled states, over all its element's atoms, and its marks are the means around their 10% and 90% points. Its count includes its share of the bonds, so a formally empty shell has one too.", "Energies are from the Fermi level, and states are counted down to −17 eV. A shell may have gaps between its marks, so its centre is a mean and needn't be a level. Weight in a distant band can pull a mark far out, and the centre too.", "Densities of states are of both spins, and are converged to about 5%, except beside narrow peaks and in dips. Those at the Fermi level are averaged over about 0.1 eV, so beside a steep edge they take in its tail.", "The rest of the states lies in shells that aren't named, such as most elements' outer s, or in no orbital, as between the atoms.", "These states are calculated without spin–orbit coupling, which would split Bi 6p, Sb 5p and Sn 5p."], "values": {"filled_shells": {"Sn 5s": {"electrons_per_atom": 1.6, "centre_eV": -6.88, "lower_mark_eV": -9.8, "upper_mark_eV": -2.3}, "Sn 5p": {"electrons_per_atom": 2.4, "centre_eV": -3.22, "lower_mark_eV": -8.8, "upper_mark_eV": -0.6}, "Bi 6s": {"electrons_per_atom": 1.8, "centre_eV": -10.93, "lower_mark_eV": -12.7, "upper_mark_eV": -5.0}, "Bi 6p": {"electrons_per_atom": 3.0, "centre_eV": -3.1, "lower_mark_eV": -8.0, "upper_mark_eV": -0.7}, "Sb 5s": {"electrons_per_atom": 1.8, "centre_eV": -9.14, "lower_mark_eV": -11.6, "upper_mark_eV": -3.5}, "Sb 5p": {"electrons_per_atom": 3.1, "centre_eV": -3.3, "lower_mark_eV": -8.1, "upper_mark_eV": -0.8}}, "states_at_the_fermi_level_per_eV_per_atom": 0.5, "mean_states_per_eV_per_atom_in_ranges_from_the_fermi_level": {"−1.5 to 0 eV": 0.5, "−0.3 to 0 eV": 0.49, "0 to 0.3 eV": 0.53, "0 to 1.5 eV": 0.51}, "shares_at_the_fermi_level_percent": {"Sn 5p": 54, "Bi 6p": 15, "Sb 5p": 13, "Sn 5s": 11, "Sb 5s": 2, "Bi 6s": 2, "the rest": 3}, "states_at_the_fermi_level_per_eV_per_atom_of_its_element": {"Sn 5s": 0.083, "Sn 5p": 0.41, "Bi 6s": 0.048, "Bi 6p": 0.46, "Sb 5s": 0.06, "Sb 5p": 0.41}}, "structure": {"cell": {"a": 3.081, "b": 5.619, "c": 9.863}, "sites": [["Sn", "2q", 0, 0, 0.3385], ["Sn", "2r", 0, 0.5, 0.1754], ["Bi", "1a", 0, 0, 0], ["Sb", "1g", 0, 0.5, 0.5]], "relaxed_in": "r²SCAN+rVV10", "starting_structure": "a calculated one from the Alexandria database"}, "ground_state": {"method": "r²SCAN+rVV10", "program": "our DFT code", "energy_above_hull_meV_per_atom": 115, "magnetic_order": "none"}, "notes_on_the_results": {"notes": ["Within 1.5 eV of the Fermi level the density of states, per eV and atom and averaged over about 0.1 eV, is highest (0.55) at −1.45 eV. Within 1.5 eV of the Fermi level it is lowest (0.46) at +0.90 eV.", "The remaining notes are on the crystal's structure and ground state.", "The crystal's relaxation began in space group P2/m with 6 atoms in the primitive cell, and ended within 0.03 Å of the higher symmetry of space group Pmmm."]}, "run_times": {"this_property": ["Our DFT code, r²SCAN+rVV10 single point with density of states (6 atoms, 336 k-points, 1,764-point k-mesh for the density of states): 29 s on 16 vCPUs (AMD EPYC)."]}}